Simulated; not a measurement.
{"formula": "La2AuInSe5", "space_group": "Cmc2_1", "property": "Mössbauer parameters", "of": {"nucleus": "197Au"}, "method": {"name": "r²SCAN+rVV10", "program": "dft", "known_error": "Those of linear gold(I) were 11 to 38% too small, and those of square-planar gold(III) up to 1.9 mm/s off, most of all where the measured one is near zero."}, "notes": ["Spin–orbit coupling is left out, which can move the gradients at and beside Au and In. In our tests it moved some heavy elements' by next to nothing, and Bi's in Bi₂Se₃ by over half.", "The remaining notes are on the crystal's structure and ground state.", "The gap in r²SCAN+rVV10 is typically 20 to 30% too narrow, by our tests."], "values": {"sites": {"Au": {"isomer_shift_mm_per_s": null, "quadrupole_splitting_mm_per_s": 4.02, "Vzz_1e21_V_per_m2": 37.3, "asymmetry": 0.32, "Vzz_axis": "at 85° to its shortest bond (to Se)"}}}, "structure": {"cell": {"a": 4.25, "b": 18.264, "c": 12.067}, "sites": [["La", "4a", 0, 0.1193, 0], ["La", "4a", 0, 0.1191, 0.3812], ["Au", "4a", 0, 0.2515, 0.5942], ["In", "4a", 0, 0.4105, 0.2094], ["Se", "4a", 0, 0.035, 0.614], ["Se", "4a", 0, 0.3034, 0.3505], ["Se", "4a", 0, 0.3116, 0.0287], ["Se", "4a", 0, 0.3705, 0.692], ["Se", "4a", 0, 0.4926, 0.3982]], "relaxed_in": "r²SCAN+rVV10", "starting_structure": "a calculated one from the Alexandria database"}, "ground_state": {"method": "r²SCAN+rVV10", "program": "dft", "energy_above_hull_meV_per_atom": 73, "magnetic_order": "none"}, "notes_on_the_results": {"notes": ["The parameters are for atoms at rest. Velocities are for the γ ray of 77.3 keV. The splitting has the sign of eQVzz, for the ground level's tabulated quadrupole moment Q of +547 mb (Stone, IAEA, INDC(NDS)-0833, 2021).", "At Au the isomer shift comes out as +0.15 mm/s.", "By Löwdin's projections in the DFT code, Au's d orbitals hold 9.70 electrons, and dxy + dx²−y² − (dxz + dyz)/2 − dz² is −0.06, with z along the axis of Vzz. These counts move charge from anions to cations, so they compare only between sites with like neighbours, and to about 0.03 electron. A positive imbalance makes Vzz more positive, but uneven p orbitals, which aren't counted, often outweigh it.", "The isomer shift is against a source in Pt, from the density at the nucleus by a straight line that is fitted to the measured shifts of 12 sites. It misses those by nearly a fifth of their range, so the shift isn't given as a value."]}, "run_times": {"this_property": ["r²SCAN+rVV10 single point with electric field gradients (18 atoms, 80 k-points): 2.7 min on 4 vCPUs (Intel Xeon).", "r²SCAN+rVV10 single point (18 atoms, 80 k-points): 30 s on 16 vCPUs (AMD EPYC).", "Together these used 19 vCPU-minutes."]}}